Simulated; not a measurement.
{"formula": "Ti2VAl", "space_group": "Fm-3m", "property": "optical response and colour of a metal", "method": {"name": "r²SCAN", "program": "dft", "known_error": "In our tests on 21 metals, its reflectance near 633 nm missed the measured one by 4 percentage points in the median, but by 19 to 28 in copper, TiN and AuAl₂, and in an earlier test by 38 in VN."}, "notes": ["The spectrum is that of independent particles, without local fields or spin–orbit coupling. The free electrons' damping isn't calculated, but taken as 0.1 eV. The transitions between bands are smeared by 0.1 eV, and their lifetimes, which would smooth peaks and dips, are left out.", "A reflectance is a flat surface's at normal incidence, and the colour is that of its mirror reflection in daylight. They and ε are means over polarisations. The film is free-standing and has that mean ε, and the sunlight is AM1.5G. The sphere is far smaller than the wavelength, and a value for a range is a mean over photon energy. The dip is the lowest clear local minimum from 390 to 750 nm, and its place is only rough.", "These are the figures of the magnetic order that is given, and can change much with that order. The plasma energy and colour can be far off if the moments are false.", "The lowest plasmon is taken as the first energy at which ε₁ rises through zero with an ε₂ under 2, or under 5 if that zero is sharp. The strongest peak of energy loss can lie far higher. Over 8 eV ε₁ often grazes zero, so the plasmon can be many eV wide, and another zero could have counted. Its energy hasn't been tested against measurement.", "The remaining notes are on the crystal's structure and ground state.", "r²SCAN can give a metal moments that are too large, or that the real one lacks, and can choose the wrong order."], "caution": "The crystal's structure or ground state is in some doubt; see the notes after the results.", "values": {"unscreened_plasma_energy_of_free_electrons_eV": 2.83, "lowest_plasmon_eV": 16.84, "interband_onset_eV": null, "reflectance_percent": {"450 nm": 54, "550 nm": 51, "633 nm": 48, "650 nm": 49}, "permittivity_at_633_nm": {"ε1": 8.0, "ε2": 19}, "dip_in_reflectance": {"wavelength_nm": 610, "reflectance_percent": 48}, "interband_ε2": {"0.5 eV": 41, "0.75 eV": 30, "1 eV": 29, "1.25 eV": 19, "1.5 eV": 21, "2 eV": 19, "3 eV": 20, "5 eV": 6.8}, "colour_CIELAB": {"L*": 76, "a*": -1, "b*": -4, "C*": 4}, "sunlight_absorbed_by_an_opaque_piece_percent": 47, "daylight_through_a_10_nm_film_percent": 20, "absorption_of_a_small_sphere_in_water_um2_per_um3": {"400 to 700 nm": 10, "700 to 1350 nm": 4.8}, "mean_interband_ε2_from_800_to_2500_nm": 27}, "structure": {"cell": {"a": 6.348}, "sites": [["Ti", "8c", 0.25, 0.25, 0.25], ["V", "4a", 0, 0, 0], ["Al", "4b", 0.5, 0.5, 0.5]], "relaxed_in": "r²SCAN", "starting_structure": "a calculated one from the Alexandria database"}, "ground_state": {"method": "r²SCAN", "program": "dft", "energy_above_hull_meV_per_atom": 25, "magnetic_order": "ferromagnetic"}, "notes_on_the_results": {"notes": ["The mean ε₁ first rises through zero at 0.67 eV, but with an ε₂ of 36 that is too damped to count as a plasmon. The lowest zero that is sharp, or has little loss, is the plasmon at 16.84 eV.", "Up to 8 eV, the mean ε₂ of the transitions between bands has local peaks of 25 at 1.6 eV and 5.2 at 6.5 eV. It is already over 1 at 0.3 eV, the lowest energy that is looked at, so no onset is given. A clear window, in which it stays under 1 just above the plasmon, is looked for only where the plasmon lies under 5 eV.", "Between 0.5 and 5 eV, a small sphere of it in water absorbs with its most prominent peak at 1.27 eV, where its cross-section for each volume is 5.7 μm² per μm³ and ε is 6.3 + 19i. By 5 eV that cross-section has risen further, to 75. The sphere's plasmon needs ε₁ near −3.5 and a small ε₂.", "The remaining notes are on the crystal's structure and ground state.", "Another structure of this formula, one built by analogy with a form of Ti₂NbAl, in space group Cmcm, lies 22 meV per atom below the crystal."]}, "run_times": {"this_property": ["r²SCAN single point with independent-particle optics (4 atoms, 15×15×15 k-mesh, 56 bands, k·p interpolation between the k-points, spin-polarised): 62 s on 4 vCPUs (AMD EPYC)."]}}